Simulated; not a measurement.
{"formula": "C20H14CuO10", "space_group": "P-1", "property": "magnetic ground state among collinear orders", "method": {"name": "r²SCAN+rVV10", "program": "dft", "known_error": "On insulators without a U in our tests, it told rightly whether a magnet has a net moment or is an antiferromagnet in 124 of 135, missed measured ordered moments by 0.4 μB on average, and gave an order to 9 of 22 that really have none. Its competing phases and elements may have used any of our builds. Put on one zero, their energies agreed within 0.13 meV per atom in nine of ten, but about one magnetic run in fifty ended in another state."}, "notes": ["The moments are spins alone, and a site's is that within a sphere whose radius is about 0.4 of its atom's shortest bond.", "A label such as O4 counts that element's sites, in the structure's order.", "r²SCAN binds monovalent Cu in oxides too weakly against divalent Cu and the metal, by about 0.1 eV for each Cu atom in our test against measurement. So it makes Cu₂O unstable against CuO and Cu, though the real one is stable.", "Without a U, the gap in r²SCAN+rVV10 of a compound with moments on an open d shell can be several times too narrow."], "caution": "Some of these results are doubtful; see the notes after them.", "values": {"magnetic_order": "ferromagnetic", "kind_of_order_is_decided_in_this_method": false, "net_moment_μB_per_formula_unit": 1.0, "magnetisation_T": 0.028, "site_moments_μB": {"Cu": 0.72, "O4": 0.05}, "list_of_orders": [{"order": "spins opposed in none of the Cu–Cu pairs at 6.51 Å, all at 6.67 Å and none at 10.39 Å", "energy_meV_per_magnetic_atom": -0.5}, {"order": "spins opposed in none of the Cu–Cu pairs at 6.51 Å, all at 6.67 Å and all at 10.39 Å", "energy_meV_per_magnetic_atom": -0.5}, {"order": "spins opposed in all of the Cu–Cu pairs at 6.51 Å, none at 6.67 Å and none at 10.39 Å", "energy_meV_per_magnetic_atom": -0.5}, {"order": "spins opposed in all of the Cu–Cu pairs at 6.51 Å, none at 6.67 Å and all at 10.39 Å", "energy_meV_per_magnetic_atom": -0.5}, {"order": "parallel spins", "energy_meV_per_magnetic_atom": 0}]}, "structure": {"cell": {"a": 6.509, "b": 6.666, "c": 10.392, "alpha": 84.26, "beta": 89.56, "gamma": 65.91}, "sites": [["Cu", "1a", 0, 0, 0], ["H", "2i", 0.1383, 0.2935, 0.9361], ["H", "2i", 0.0861, 0.3099, 0.4616], ["H", "2i", 0.125, 0.5983, 0.0711], ["H", "2i", 0.1548, 0.3089, 0.698], ["H", "2i", 0.1556, 0.8085, 0.3716], ["H", "2i", 0.229, 0.2924, 0.2377], ["H", "2i", 0.4648, 0.7549, 0.2203], ["C", "2i", 0.2151, 0.7989, 0.7518], ["C", "2i", 0.2492, 0.2878, 0.4998], ["C", "2i", 0.2883, 0.2862, 0.6303], ["C", "2i", 0.3224, 0.7793, 0.407], ["C", "2i", 0.3647, 0.7745, 0.5382], ["C", "2i", 0.3923, 0.2682, 0.2772], ["C", "2i", 0.4224, 0.2597, 0.4128], ["C", "2i", 0.4353, 0.7577, 0.8042], ["C", "2i", 0.479, 0.7489, 0.9463], ["C", "2i", 0.5029, 0.2516, 0.6767], ["O", "2i", 0.0065, 0.2723, 0.9044], ["O", "2i", 0.0449, 0.8273, 0.8113], ["O", "2i", 0.1918, 0.8055, 0.6195], ["O", "2i", 0.3252, 0.8611, 0.0179], ["O", "2i", 0.3239, 0.3684, 0.0103]], "relaxed_in": "r²SCAN+rVV10", "starting_structure": "a measured one from the Crystallography Open Database"}, "ground_state": {"method": "r²SCAN+rVV10", "program": "dft", "energy_above_hull_meV_per_atom": 193}, "notes_on_the_results": {"notes": ["By their coarse meshes of k-points, the list's energies can be several meV off.", "The lowest orders that were compared lie within 1 meV per magnetic atom of each other, so in this method the crystal would order only below about 10 K, if at all, unless other pairs of spins couple more strongly.", "The magnetic order is undecided, since the lowest states are too close to rank with confidence. One of them has opposed spins and no net moment, and the values are for another.", "No state is clearly lower than this one, of those found from nine collinear starts. The list's distances and energies, per Cu, are from rougher runs with fewer k-points, on the structure relaxed from parallel spins. With the full k-points, and relaxed only where that promised a gain, the best other state lies 0.5 meV per Cu lower. That is so slight that parallel spins are shown by convention. The gap depends on the order: in r²SCAN+rVV10 and on the same k-points, another state, with opposed spins and no net moment, has a gap that is 0.06 eV wider. The list leaves out further states, from 0.0 up."]}}